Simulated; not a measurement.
{"formula": "Sc6Ni16Al7", "space_group": "Fm-3m", "property": "plasma frequency and Fermi velocity", "method": {"name": "r²SCAN", "program": "The DFT code and BoltzTraP2 26.3.1", "known_error": "In our tests on 28 metals, its plasma frequencies missed the measured ones by 13% in the median and were mostly too high, most of all in the magnets Fe and FeSn, at 1.7 and 2.6 times the measured."}, "notes": ["BoltzTraP2 interpolated the bands from 2456 irreducible k-points. The sums over the Fermi surface are at 300 K, without spin–orbit coupling. The plasma frequency is Drude's, unscreened. All electrons are taken to have one mean free path λ, which isn't calculated. Correlations that make electrons heavier are left out."], "structure": {"cell": {"a": 11.626}, "sites": [["Sc", "24e", 0.2838, 0, 0], ["Ni", "32f", 0.1218, 0.1218, 0.1218], ["Ni", "32f", 0.3287, 0.3287, 0.3287], ["Al", "4a", 0, 0, 0], ["Al", "24d", 0, 0.25, 0.25]], "relaxed_in": "r²SCAN", "starting_structure": "a calculated one from the Alexandria database"}, "values": {"plasma_frequency_eV": 3.14, "rms_fermi_velocity_1e5_m_per_s": 2.62, "resistivity_times_mean_free_path_1e-16_ohm_m2": 14.3}, "ground_state": {"method": "r²SCAN", "program": "dft", "energy_above_hull_meV_per_atom": 0, "magnetic_order": "none"}, "notes_on_the_results": {"notes": ["On their own k-mesh, these sums have 0.75 states per eV and atom at the Fermi level."]}, "run_times": {"this_property": ["r²SCAN single point with band energies, 19 runs (29 atoms, 5×5×5 k-mesh): from 17 s (bands at 16 k-points) to 2.7 min (bands at 320 k-points) on 16 vCPUs, summing to 26 min.", "BoltzTraP2, band interpolation and Boltzmann transport, 7 runs (29 atoms, 13 bands): from 3 s (16 irreducible k-points) to 97 s (2,456 irreducible k-points) on 4 vCPUs (Intel Xeon), summing to 2.3 min.", "Together these used 7.1 vCPU-hours."]}}